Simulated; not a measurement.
{"formula": "ZrTiPdCu", "space_group": "P4mm", "property": "electric field gradients and quadrupole couplings", "method": {"name": "r²SCAN", "program": "our DFT code", "known_error": "In our tests on 74 crystals, 83 quadrupole couplings of various elements lay typically 10% from the measured ones, and within 25% four times in five, though small ones can be far off."}, "notes": ["The gradients are for atoms at rest. Vzz is the tensor's principal value of largest size. A coupling is the size of eQVzz/h, for the isotope's tabulated quadrupole moment Q (Stone, IAEA, INDC(NDS)-0833, 2021).", "The gradient at Pd is what is left of large parts that cancel. In our repeats of gradients over 0.3 × 10²¹ V/m² that passed our other checks, our DFT code's and VASP's sizes differed by over a quarter at 3 of 36 sites of Pd and 12 of 55 of Pt."], "caution": "Some of these results are doubtful; see the notes after them.", "values": {"sites": {"Zr": {"Vzz_1e21_V_per_m2": 1.9, "asymmetry": 0.0, "isotope": "91Zr", "quadrupole_coupling_size_MHz": 8.09, "highest_NQR_line_MHz": 2.43}, "Ti": {"Vzz_1e21_V_per_m2": 1.49, "asymmetry": 0.0, "isotope": "49Ti", "quadrupole_coupling_size_MHz": 8.89, "highest_NQR_line_MHz": 1.91}, "Pd": {"Vzz_1e21_V_per_m2": -6.37, "asymmetry": 0.0, "isotope": "105Pd", "quadrupole_coupling_size_MHz": 102, "highest_NQR_line_MHz": 30.5}, "Cu": {"Vzz_1e21_V_per_m2": -1.8, "asymmetry": 0.0, "Vzz_axis": "along c (towards a neighbouring Ti)", "isotope": "63Cu", "quadrupole_coupling_size_MHz": 9.55, "highest_NQR_line_MHz": 4.77}}}, "structure": {"cell": {"a": 3.237, "c": 6.266}, "sites": [["Zr", "1a", 0, 0, 0], ["Ti", "1b", 0.5, 0.5, 0.3048], ["Pd", "1a", 0, 0, 0.5249], ["Cu", "1b", 0.5, 0.5, 0.7477]], "relaxed_in": "r²SCAN", "starting_structure": "a calculated one from the Alexandria database"}, "ground_state": {"method": "r²SCAN", "program": "our DFT code", "energy_above_hull_meV_per_atom": 49, "magnetic_order": "none"}, "notes_on_the_results": {"notes": ["By Löwdin's projections, Cu's d orbitals hold 9.71 electrons, and dxy + dx²−y² − (dxz + dyz)/2 − dz² is +0.02, with z along the axis of Vzz. These counts move charge from anions to cations, so they compare only between sites with like neighbours, and to about 0.03 electron. A positive imbalance makes Vzz more positive, but uneven p orbitals, which aren't counted, often outweigh it.", "At Zr, Ti and Pd, a coarser mesh of k-points may change the gradient by up to a quarter, or by 0.04 × 10²¹ V/m² where it is small."]}, "run_times": {"this_property": ["Our DFT code, r²SCAN single point with electric field gradients (4 atoms, 15,000 k-points): 26 s on 16 vCPUs (AMD EPYC).", "Our DFT code, r²SCAN single point with electric field gradients (4 atoms, 5,832 k-points): 36 s on 4 vCPUs (AMD EPYC).", "Our DFT code, r²SCAN single point (4 atoms, 3,150 k-points): 34 s on 4 vCPUs (AMD EPYC).", "Together these used 12 vCPU-minutes."]}}